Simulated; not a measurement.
{"step": "SiH2(CH3)2* → SiH(CH3)2* + H*", "face": "Ir(111)", "about": "Part of a network of reactions for the thermal atomic layer deposition of Ir on itself. The slab was cut from the crystal at rev-vdW-DF2's lattice (a = 3.859 Å), and is 11.1 Å thick, with its lowest 67% of atoms held. In rev-vdW-DF2's tests of this slab with Cl, CO and an adatom, a finer k-mesh than the energies' moved an energy of adsorption by up to 0.02 eV (1.0%), a wider cell (where the site was the same) by 0.05 eV (2.3%), and more held layers by 0.06 eV (2.9%), where the percentages are of those energies' mean size.", "method": "Plane-wave PAW DFT in our DFT code. rev-vdW-DF2 made the structures and vibrations, from starts that learned potentials proposed, and r²SCAN+rVV10, optB88-vdW and RPBE are single points on those structures. optB88-vdW is close kin to rev-vdW-DF2, so their agreement shows little, and RPBE has no dispersion, so it binds large fragments too weakly. A star marks what is adsorbed. Each fragment is alone in its cell on a clean face, where a film that grows is crowded and rough. Energies are electronic, with no zero-point energy unless they say so. The slab is Ir96, with its lowest 64 atoms held, in a cell of 1.03 nm² by 30 Å, with a dipole correction. Its k-mesh is 2×2 shifted for structures and 3×3 shifted for energies, which are extrapolated from a Gaussian smearing of 0.2 eV. Each energy had a search for lower electronic states. rev-vdW-DF2's also tested for a magnet, and the other methods have spin only where it found one. Wavenumbers are with the slab held still, so by the reduced mass the stretch of a bond to one of its atoms is too low, by up to about half where that atom is much the lighter. Reactants and products are each at their lowest found, and apart, from runs that aren't among those timed here. For a metal complex that any cycle doses, a whole silane, H2, O2, O3 and N2O, that is only among the forms in which it lands from the gas. Free molecules and solids were relaxed in rev-vdW-DF2 too, in cells and meshes of their own, and each method has one cutoff for them and the slab. Atoms count as bonded within 1.22 times the sum of their covalent radii plus 0.1 Å, and hollows of different stacking aren't told apart.", "search": "The learned potential PET-MAD began 18 scans and 40 guesses with the bonds half made, and refined the lowest, which it also tried at 24 other places. Another learned potential climbed from 32 copies of the lowest tops. DFT tried 2 of the lowest paths, and a lower one may exist. Moves between sites and conformers are taken to be faster than the step. One calculator jumped between all these structures, which is the likely cause of any warning on its trajectory's energy.", "known_errors": ["Against 15 barriers of small molecules on Ru, Rh, Ir and NiAl, derived from measurements (three are those of functionals that match molecular beams, one of them RPBE), the mean absolute error was 0.41 eV (46% of the mean size) in rev-vdW-DF2, 0.50 (55%) in r²SCAN+rVV10, 0.35 (39%) in optB88-vdW and 0.16 (18%) in RPBE. On average rev-vdW-DF2 put the 7 from the gas 0.56 eV (77%) too low, the 5 splittings on the surface 0.29 eV (31%) too low and the 3 recombinations 0.28 eV (22%) too high. In rev-vdW-DF2, 29 differences between them of over 0.2 eV (0.87 on average) were 58% off, and 86% had the right sign. So rev-vdW-DF2 missed our pass mark (0.2 eV and 25%, with differences under 50% off and 85% right in sign). RPBE met it. Trends between faces are barely tested. No measured case had a halogen, a precursor or a large ligand, or was on Mo or a silicide.", "A random 162 steps were searched again on PET-MAD alone, about three times as hard and from another seed. In rev-vdW-DF2 its top was over 0.1 eV lower (about 14% of a typical barrier) in 24, and that much higher in 11. Only 10 of the lower ones were converged saddles that lead to the products, and those were at most 0.5 eV lower.", "As a test of the program alone, VASP made r²SCAN+rVV10 single points on the same structures for 1099 steps of smaller fragments without spin. Its barriers differed from our DFT code's by a mean 0.004 eV (0.6% of their mean size), and by at most 0.03."], "outcome": "On the lowest proposed path DFT found no saddle, and its start relaxed straight to the products. The top is no stationary point: DFT relaxed it with its reacting coordinates held where PET-MAD's path was highest, and with springs on any other bond within the adsorbate that was about to part.", "in_rev-vdW-DF2": {"apart": {"SiH(CH3)2*": "Si to 1 Ir", "H*": "H to 1 Ir"}, "along_the_path": {"top": {"eV_against_the_top_on_the_structures_mesh": 0.0, "parting_Si5–H7_Å": 1.49, "bonded": "no bond to the slab"}, "after": {"eV_against_the_top_on_the_structures_mesh": -1.24, "parting_Si5–H7_Å": 2.57, "bonded": "Si to 1 Ir; H to 2 Ir"}}, "at_the_top": {"bonds_to_the_slab_Å": "none, and the nearest contact is 2.43 Å", "own_bonds_Å": {"C1–Si5": 1.88, "Si5–H6": 1.5, "Si5–H7": 1.49, "Si5–C8": 1.88}, "bader_charge_e": 0.01, "bader_charges_e": {"C1": -0.71, "Si5": 2.71, "C8": -0.71}, "work_function_eV": {"clean": 5.75, "with_it": 5.58}, "largest_move_of_a_slab_atom_Å": 0.01, "wavenumbers_cm-1": "38i 26 35 45 49 64 160 172 199 433 553 614 643 705 819 840 847 870 922 1211 1219 1354 1362 1384 1396 2136 2182 2787 2802 2971 2973 3022 3023", "structure_Å": "C1 0.00 0.00 3.56; H2 0.02 -0.19 2.46; H3 0.03 1.09 3.69; H4 0.92 -0.44 3.98; Si5 -1.56 -0.76 4.28; H6 -1.57 -0.55 5.77; H7 -1.57 -2.22 4.02; C8 -3.08 0.03 3.52; H9 -3.09 1.13 3.64; H10 -4.02 -0.37 3.93; H11 -3.09 -0.18 2.43"}}, "notes": ["SiH2(CH3)2* has no energy, as it relaxed to SiH(CH3)2* + H*."], "doubts": ["Some of these results are doubtful; see the notes after them."], "notes_on_the_results": {"doubts": ["On PET-MAD the molecule broke as it landed in 83 of 112 tries, so it probably also has a faster way to split than this one."]}, "run_times": ["a search for a fragment's poses with the learned potential PET-MAD (107 atoms): 835 s on 16 vCPUs (Intel Xeon).", "a search for a step's saddles with the learned potential PET-MAD (107 atoms): 2,950 s on 16 vCPUs (AMD EPYC).", "rev-vdW-DF2 search for a saddle and its ends in our DFT code, with the learned potential PET-MAD choosing the steps, 2 runs (107 atoms): 294 to 2,322 s each on 16 vCPUs (AMD EPYC, Intel Xeon).", "rev-vdW-DF2 relaxation of a slab in our DFT code (96 atoms): 58 s on 16 vCPUs (AMD EPYC).", "rev-vdW-DF2 single point on a slab in our DFT code, with a search for lower electronic states, 3 runs (96 to 107 atoms): 37 to 842 s each on 16 vCPUs (AMD EPYC).", "r²SCAN+rVV10 single point on a slab in our DFT code, with a search for lower electronic states, 2 runs (96 to 107 atoms): 276 to 468 s each on 16 vCPUs (AMD EPYC, Intel Xeon).", "optB88-vdW single point on a slab in our DFT code, with a search for lower electronic states, 2 runs (96 to 107 atoms): 70 to 360 s each on 16 vCPUs (AMD EPYC, Intel Xeon).", "RPBE single point on a slab in our DFT code, with a search for lower electronic states, 2 runs (96 to 107 atoms): 52 to 109 s each on 16 vCPUs (AMD EPYC).", "searches for saddles and their ends with a learned potential, and not DFT (107 atoms): 17 s on one shared H100.", "rev-vdW-DF2 force constants of an adsorbate by finite differences in our DFT code, 2 runs (107 atoms): 609 to 1,049 s each on 16 vCPUs (AMD EPYC)."]}